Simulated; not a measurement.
{"formula": "Ba6NiAu3", "space_group": "P2_1/c", "property": "plasma frequency and Fermi velocity", "method": {"name": "r²SCAN", "program": "The DFT code and BoltzTraP2 26.3.1", "known_error": "In our tests on 28 metals, its plasma frequencies missed the measured ones by 13% in the median and were mostly too high, most of all in the magnets Fe and FeSn, at 1.7 and 2.6 times the measured."}, "notes": ["BoltzTraP2 interpolated the bands from 1504 irreducible k-points. The sums over the Fermi surface are at 300 K, without spin–orbit coupling. The plasma frequency is Drude's, unscreened. All electrons are taken to have one mean free path λ, which isn't calculated. Correlations that make electrons heavier are left out."], "values": {"plasma_frequency_eV": 1.81, "rms_fermi_velocity_1e5_m_per_s": 2.82, "resistivity_times_mean_free_path_1e-16_ohm_m2": 44.9, "lowest_plasma_frequency_eV": 1.55, "highest_plasma_frequency_eV": 2.11, "resistivity_times_mean_free_path_along_best_axis_1e-16_ohm_m2": 35.5, "resistivity_times_mean_free_path_along_worst_axis_1e-16_ohm_m2": 56.4}, "structure": {"cell": {"a": 7.881, "b": 8.596, "c": 14.092, "beta": 123.58}, "sites": [["Ba", "4e", 0.0892, 0.051, 0.2423], ["Ba", "4e", 0.2465, 0.689, 0.0757], ["Ba", "4e", 0.3818, 0.1734, 0.0714], ["Ni", "2a", 0, 0, 0], ["Au", "2d", 0.5, 0, 0.5], ["Au", "4e", 0.3021, 0.1082, 0.7521]], "relaxed_in": "r²SCAN", "starting_structure": "a calculated one from the Alexandria database"}, "ground_state": {"method": "r²SCAN", "program": "dft", "energy_above_hull_meV_per_atom": 59, "magnetic_order": "none"}, "notes_on_the_results": {"notes": ["The plasma frequency is 2.11 eV along b, 1.72 at 10° from [10−1] and 1.55 at 27° from [101], with a root mean square of 1.81. On their own k-mesh, these sums have 0.62 states per eV and atom at the Fermi level.", "The resistivity times λ is 35.5 × 10⁻¹⁶ Ω m² along b, 47.9 at 9° from [10−1] and 56.4 at 27° from [101], with a harmonic mean of 44.9."]}, "run_times": {"this_property": ["r²SCAN single point with band energies, 11 runs (20 atoms, 60 k-points): from 48 s (bands at 33 k-points) to 5.2 min (bands at 576 k-points) on 16 vCPUs (Intel Xeon), summing to 30 min.", "BoltzTraP2, band interpolation and Boltzmann transport, 5 runs (20 atoms): from 3 s (10 bands, 87 irreducible k-points) to 10 s (12 bands, 1,504 irreducible k-points) on 4 vCPUs (Intel Xeon), summing to 26 s.", "Together these used 8.0 vCPU-hours."]}}